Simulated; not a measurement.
{"formula": "CaCu2Au10", "space_group": "Fmmm", "property": "plasma frequency and Fermi velocity", "method": {"name": "r²SCAN", "program": "The DFT code and BoltzTraP2 26.3.1", "known_error": "In our tests on 28 metals, its plasma frequencies missed the measured ones by 13% in the median and were mostly too high, most of all in the magnets Fe and FeSn, at 1.7 and 2.6 times the measured."}, "notes": ["BoltzTraP2 interpolated the bands from 2835 irreducible k-points. The sums over the Fermi surface are at 300 K, without spin–orbit coupling. The plasma frequency is Drude's, unscreened. All electrons are taken to have one mean free path λ, which isn't calculated. Correlations that make electrons heavier are left out."], "structure": {"cell": {"a": 5.399, "b": 12.892, "c": 13.441}, "sites": [["Ca", "4a", 0, 0, 0], ["Cu", "8e", 0.25, 0.25, 0], ["Au", "8d", 0.25, 0, 0.25], ["Au", "16m", 0, 0.1114, 0.397], ["Au", "16m", 0, 0.1782, 0.1621]], "relaxed_in": "r²SCAN", "starting_structure": "a calculated one from the Alexandria database"}, "values": {"plasma_frequency_eV": 5.37, "rms_fermi_velocity_1e5_m_per_s": 8.7, "resistivity_times_mean_free_path_1e-16_ohm_m2": 15.9, "lowest_plasma_frequency_eV": 5.21, "highest_plasma_frequency_eV": 5.6, "resistivity_times_mean_free_path_along_best_axis_1e-16_ohm_m2": 15.3, "resistivity_times_mean_free_path_along_worst_axis_1e-16_ohm_m2": 16.7}, "ground_state": {"method": "r²SCAN", "program": "dft", "energy_above_hull_meV_per_atom": 17, "magnetic_order": "none"}, "notes_on_the_results": {"notes": ["The plasma frequency is 5.60 eV along b, 5.28 along a and 5.21 along c, with a root mean square of 5.37. On their own k-mesh, these sums have 0.26 states per eV and atom at the Fermi level.", "The resistivity times λ is 15.3 × 10⁻¹⁶ Ω m² along b, 15.8 along a and 16.7 along c, with a harmonic mean of 15.9."]}, "run_times": {"this_property": ["r²SCAN single point with band energies, 13 runs (13 atoms, 180 k-points): from 11 s (bands at 69 k-points) to 78 s (bands at 528 k-points) on 16 vCPUs, summing to 7.2 min.", "BoltzTraP2, band interpolation and Boltzmann transport, 5 runs (13 atoms): from 9 s (5 bands, 69 irreducible k-points) to 49 s (6 bands, 2,835 irreducible k-points) on 4 vCPUs (Intel Xeon), summing to 99 s.", "Together these used 2.0 vCPU-hours."]}}